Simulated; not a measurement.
{"formula": "Cs2TlGa3F12", "space_group": "R-3m", "property": "refractive index and optical absorption", "method": {"name": "r²SCAN by independent particles, moved to HSE06's gap, without excitons, local fields, phonons or spin–orbit coupling", "program": "dft", "known_error": "In our tests on 54 crystals with direct gaps over 1.2 eV, it missed the refractive index measured below the gap by 3% on average, while Abbe numbers were about a quarter too high, and absorption near the edge was often only half the measured."}, "notes": ["If p, d or f levels of Tl form a band edge, spin–orbit coupling mixes them, which can shrink the spread between polarisations.", "The onsets rest on HSE06's gap, which is too narrow in such halides, and leave out excitons, which lower a real edge and so take back part of that error. In our tests on five, that gap lay from 1.5 eV under the measured edge of absorption to 0.3 above it.", "In our tests on five halides of Tl or Pb, HSE06's gap with the coupling was 0.4 to 1.0 eV narrower than the measured one.", "Coordinates of k are in the reciprocal axes of the conventional cell.", "The remaining notes are on the crystal's structure and ground state.", "Without spin–orbit coupling, the gap in r²SCAN of a halide of Tl or Pb is typically about 10% too narrow.", "With spin–orbit coupling a gap in r²SCAN is usually too narrow, so it needn't be nearer the real one than the gap without."], "caution": "Some of these results are doubtful; see the notes after them.", "structure": {"cell": {"a": 7.369, "c": 18.931}, "sites": [["Cs", "6c", 0, 0, 0.3848], ["Tl", "3a", 0, 0, 0], ["Ga", "9d", 0.5, 0, 0.5], ["F", "18h", 0.1269, 0.8731, 0.1542], ["F", "18h", 0.1454, 0.8546, 0.738]], "relaxed_in": "r²SCAN", "starting_structure": "a calculated one from the Alexandria database"}, "values": {"refractive_index_at_long_wavelengths": 1.54, "electronic_permittivity": 2.37, "refractive_index_at_589_nm": 1.55, "refractive_index_at_589_nm_by_polarisation": {"across c": 1.55, "along c": 1.56}, "birefringence_at_long_wavelengths": 0.015, "birefringence_at_589_nm": 0.016, "abbe_number": 58, "onset_of_direct_absorption_at_1_per_μm_eV": 6.24, "onset_above_band_gap_eV": 0.08, "onset_of_direct_absorption_at_10_per_μm_eV": 6.4, "direct_absorption_at_589_nm_per_μm": 0, "efficiency_of_an_ideal_solar_cell_0.5_μm_thick_by_direct_absorption_percent": 0.0}, "ground_state": {"method": "r²SCAN", "program": "dft", "energy_above_hull_meV_per_atom": 0, "magnetic_order": "none"}, "notes_on_the_results": {"notes": ["Every transition is moved up by 0.83 eV, which makes the least direct gap 6.24 eV, as in HSE06. The band gap in HSE06 is 6.16 eV, and without phonons nothing is absorbed between the two.", "The transition across r²SCAN's least direct gap, at the zone-boundary point k = (0, 0, 1.5), is allowed: its Kane energy 2|p|²/m is 1.70 eV, as a mean over polarisations (0.00 across c and 5.1 along c).", "Some polarisation reaches 1 per μm at 6.24 eV, and at 6.38 eV all of them do, a spread of 0.14 eV. By axis, it is first reached at 6.38 eV across c and 6.24 eV along c.", "Up to 13 eV, the mean ε₂, smoothed by 0.1 eV, has peaks of 0.99 at 6.7 eV, 1.8 at 7.6 eV, 1.2 at 8.7 eV and 1.7 at 9.6 eV.", "Spin–orbit coupling, which is left out, narrows the least direct gap by 0.11 eV, and may move the onsets by as much."]}, "run_times": {"this_property": ["HSE06 single point with band energies (18 atoms, 16 k-points, bands at 3 k-points): 33 s on 16 vCPUs (Intel Xeon).", "r²SCAN single point with independent-particle optics (18 atoms, 4×4×4 k-mesh, 138 bands, k·p interpolation between the k-points): 61 s on 4 vCPUs (Intel Xeon).", "r²SCAN single point with independent-particle optics (18 atoms, 4×4×4 k-mesh, 1 k-point for the optics, 37 empty bands): 20 s on 4 vCPUs (Intel Xeon).", "Together these used 14 vCPU-minutes."]}}